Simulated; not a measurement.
{"formula": "SrIrIn", "space_group": "C2/m", "property": "optical response and colour of a metal", "method": {"name": "r²SCAN", "program": "dft", "known_error": "In our tests on 21 metals, its reflectance near 633 nm missed the measured one by 4 percentage points in the median, but by 19 to 28 in copper, TiN and AuAl₂, and in an earlier test by 38 in VN."}, "notes": ["The spectrum is that of independent particles, without local fields or spin–orbit coupling. The free electrons' damping isn't calculated, but taken as 0.1 eV. The transitions between bands are smeared by 0.1 eV, and their lifetimes, which would smooth peaks and dips, are left out.", "A reflectance is a flat surface's at normal incidence, and the colour is that of its mirror reflection in daylight. They and ε are means over polarisations. The film is free-standing and has that mean ε, and the sunlight is AM1.5G. The sphere is far smaller than the wavelength, and a value for a range is a mean over photon energy. The dip is the lowest clear local minimum from 390 to 750 nm, and its place is only rough.", "The lowest plasmon is taken as the first energy at which ε₁ rises through zero with an ε₂ under 2, or under 5 if that zero is sharp. The strongest peak of energy loss can lie far higher. Over 8 eV ε₁ often grazes zero, so the plasmon can be many eV wide, and another zero could have counted. Its energy hasn't been tested against measurement."], "caution": "The crystal's structure or ground state is in some doubt; see the notes after the results.", "values": {"unscreened_plasma_energy_of_free_electrons_eV": 3.76, "least_unscreened_plasma_energy_over_polarisations_eV": 2.36, "polarisation_of_plasmon_and_onset": "in the direction in which the crystal conducts best", "lowest_plasmon_eV": 11.7, "interband_onset_eV": null, "reflectance_percent": {"450 nm": 48, "550 nm": 48, "633 nm": 49, "650 nm": 47}, "permittivity_at_633_nm": {"ε1": 4.6, "ε2": 18}, "dip_in_reflectance": {"wavelength_nm": 740, "reflectance_percent": 44}, "interband_ε2": {"0.5 eV": 35, "0.75 eV": 22, "1 eV": 19, "1.25 eV": 16, "1.5 eV": 15, "2 eV": 18, "3 eV": 12, "5 eV": 5.1}, "colour_CIELAB": {"L*": 75, "a*": 0, "b*": 1, "C*": 1}, "sunlight_absorbed_by_an_opaque_piece_percent": 49, "daylight_through_a_10_nm_film_percent": 28, "width_of_hyperbolic_range_eV": 0.0, "absorption_of_a_small_sphere_in_water_um2_per_um3": {"400 to 700 nm": 16, "700 to 1350 nm": 7.5}, "mean_interband_ε2_from_800_to_2500_nm": 20}, "structure": {"cell": {"a": 11.387, "b": 4.446, "c": 7.675, "beta": 129.36}, "sites": [["Sr", "4i", 0.0726, 0, 0.3209], ["Ir", "4i", 0.369, 0, 0.3213], ["In", "4i", 0.3052, 0, 0.9052]], "relaxed_in": "r²SCAN", "starting_structure": "a guess, made by putting other elements into another crystal's structure, and relaxing or resizing it with learned potentials"}, "ground_state": {"method": "r²SCAN", "program": "dft", "energy_above_hull_meV_per_atom": 13, "magnetic_order": "none"}, "notes_on_the_results": {"notes": ["The free electrons' plasma energy is 3.76 eV (4.7 at 54° from c, 3.9 along b and 2.4 at 15° from a). The plasmon is given for light polarised in the direction in which the crystal conducts best. That polarisation's ε₁ first rises through zero at 1.20 eV, but with an ε₂ of 22 that is too damped to count as a plasmon. The lowest zero that is sharp, or has little loss, is the plasmon at 11.70 eV.", "For light polarised in the direction in which the crystal conducts best, the ε₂ of the transitions between bands is already over 1 at 0.3 eV, the lowest energy that is looked at, so no onset is given. A clear window, in which it stays under 1 just above the plasmon, is looked for only where the plasmon lies under 5 eV.", "At 633 nm, by axis, ε is −2.5 + 22i at 58° from a, 5.1 + 15i at 19° from c and 11 + 16i along b. Depending on the polarisation, the reflectance runs from 44 to 57%, a contrast of 13 points.", "The absorption of a small sphere of it in water has no strong, clear peak between 0.5 and 5 eV, but rises to 92 μm² per μm³ by 5 eV. The sphere's plasmon needs ε₁ near −3.5 and a small ε₂.", "From 1.38 eV to 3.53 eV, ε₁ is negative for one polarisation and positive for another, and that is the widest of several such stretches. But to count as hyperbolic it has to be larger in size than ε₂ in both, and no such range is 0.05 eV wide. Within that stretch it comes nearest at 2.17 eV, where ε is −6.5 + 17i at 63° from c and 4.2 + 11i at 24° from a.", "The remaining notes are on the crystal's structure and ground state.", "Learned potentials relaxed some other structures of this formula and put them higher, and DFT didn't calculate them, so one may still be lower."]}, "run_times": {"this_property": ["r²SCAN single point with independent-particle optics (6 atoms, 400 k-points, 104 bands, k·p interpolation between the k-points): 1.8 min on 4 vCPUs (AMD EPYC)."]}}